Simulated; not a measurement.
{"formula": "Ag2In3Sn4", "space_group": "C2/m", "property": "orbital make-up of the electronic states", "method": {"name": "r²SCAN, with Löwdin's projections of the states", "program": "our DFT code", "known_error": "In our tests on 61 crystals, our DFT code and VASP agreed within 0.05 eV on a centre and 1 point on a share nine times in ten, but another choice of orbitals often changes a share by 10 to 60% of itself, and typically moves a centre by 0.1 eV, or by 0.3 for an early metal's d and 0.7 for a metal's p."}, "notes": ["Our DFT code projects the states on free atoms' orbitals, made orthogonal by Löwdin's method, and our own script averages over energy, so counts and shares are approximate.", "A shell's centre is the mean energy of the middle 80% of its filled states, over all its element's atoms, and its marks are the means around their 10% and 90% points. Its count includes its share of the bonds, so a formally empty shell has one too.", "Energies are from the Fermi level, and states are counted down to −12 eV, or −17 for In 5s, In 5p, Sn 5s and Sn 5p. A shell may have gaps between its marks, so its centre is a mean and needn't be a level. Weight in a distant band can pull a mark far out, and the centre too.", "Densities of states are of both spins, and are converged to about 5%, except beside narrow peaks and in dips. Those at the Fermi level are averaged over about 0.1 eV, so beside a steep edge they take in its tail.", "The rest of the states lies in shells that aren't named, such as most elements' outer s, or in no orbital, as between the atoms. Most metals' empty p shells aren't projected on, so their neighbours' counts and shares take in part of that weight.", "These states are calculated without spin–orbit coupling, which would split In 5p and Sn 5p.", "The remaining notes are on the crystal's structure and ground state.", "r²SCAN puts grey tin, the reference for Sn, about 0.1 eV per atom too far below white tin, the metal (against the real difference in Mehl et al., arXiv:2010.07168). So a metal's formation energy can be about 0.1 eV too high for each Sn atom, as our fit to measured intermetallics also finds, with a wide scatter. That changes its energy above the hull only where elemental Sn is a competing phase."], "structure": {"cell": {"a": 12.632, "b": 4.209, "c": 8.779, "beta": 103.25}, "sites": [["Ag", "4i", 0.2773, 0, 0.6108], ["In", "2a", 0, 0, 0], ["In", "4i", 0.368, 0, 0.3114], ["Sn", "4i", 0.0601, 0, 0.3625], ["Sn", "4i", 0.3161, 0, 0.9381]], "relaxed_in": "r²SCAN", "starting_structure": "a calculated one from the Alexandria database"}, "values": {"filled_shells": {"Ag 4d": {"electrons_per_atom": 9.8, "centre_eV": -5.3, "lower_mark_eV": -6.3, "upper_mark_eV": -4.3}, "In 5s": {"electrons_per_atom": 1.4, "centre_eV": -4.75, "lower_mark_eV": -8.4, "upper_mark_eV": -1.2}, "In 5p": {"electrons_per_atom": 1.7, "centre_eV": -3.67, "lower_mark_eV": -8.8, "upper_mark_eV": -0.6}, "Sn 5s": {"electrons_per_atom": 1.5, "centre_eV": -6.89, "lower_mark_eV": -9.6, "upper_mark_eV": -2.2}, "Sn 5p": {"electrons_per_atom": 2.6, "centre_eV": -2.92, "lower_mark_eV": -7.1, "upper_mark_eV": -0.5}}, "states_at_the_fermi_level_per_eV_per_atom": 0.44, "mean_states_per_eV_per_atom_in_ranges_from_the_fermi_level": {"−1.5 to 0 eV": 0.45, "−0.3 to 0 eV": 0.43, "0 to 0.3 eV": 0.45, "0 to 1.5 eV": 0.39}, "shares_at_the_fermi_level_percent": {"Sn 5p": 50, "In 5p": 22, "In 5s": 11, "Sn 5s": 7, "Ag 4d": 3, "the rest": 6}, "states_at_the_fermi_level_per_eV_per_atom_of_its_element": {"Ag 4d": 0.059, "In 5s": 0.14, "In 5p": 0.29, "Sn 5s": 0.074, "Sn 5p": 0.5}}, "ground_state": {"method": "r²SCAN", "program": "our DFT code", "energy_above_hull_meV_per_atom": 105, "magnetic_order": "none"}, "notes_on_the_results": {"notes": ["Within 1.5 eV of the Fermi level the density of states, per eV and atom and averaged over about 0.1 eV, is highest (0.49) at −0.95 eV. Within 1.5 eV of the Fermi level it is lowest (0.31) at +0.80 eV."]}, "run_times": {"this_property": ["Our DFT code, r²SCAN single point with density of states (9 atoms, 324 k-points, 2,312-point k-mesh for the density of states): 54 s on 16 vCPUs (AMD EPYC)."]}}